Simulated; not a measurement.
{"formula": "KFe(HPO3)2", "space_group": "P6_3mc", "property": "magnetic ordering temperature, exchange couplings and magnons", "method": {"name": "r²SCAN+U (U = 2.5 eV on Fe) fit to collinear orders' energies, with a classical Monte Carlo", "program": "The DFT code and UppASD 6.0.2", "known_error": "On oxides and fluorides with a U it was mostly too low, and came within a quarter of the measured ordering temperature for 7 of 9 in our first test but only 1 of 11 in a second, where it gave 0.1 to 2 times the measured one, and it was far too high for a ferromagnetic iodide."}, "notes": ["These values belong to the calculated collinear order, which may well not be the real one, and another order would have others.", "The couplings are from the energies of collinear orders, with the relaxed crystal held. 10 runs were made, in cells of up to 48 atoms. The k-meshes have 15 to 50 points.", "The model leaves out anisotropy, which can hold a collinear order against a small gain.", "The Curie–Weiss temperature is much rougher than an ordering temperature, and can have the wrong sign where couplings compete.", "A coupling's neighbours are the number of such pairs that an atom of its first site has, on average.", "With the same couplings, quantum spins S would have mean-field and Curie–Weiss temperatures (S + 1)/S times as large as these classical ones.", "With a U the couplings and magnons may still be too strong. Classical spins order too low, which can hide that in the temperature.", "The remaining notes are on the crystal's structure and ground state.", "In our tests on oxides, the gap in r²SCAN with a U missed measured ones by 0.5 eV on average, and was about as often too wide as too narrow.", "r²SCAN+U can choose the wrong magnetic order, or give one to a crystal that really has none."], "caution": "Some of these results are doubtful; see the notes after them.", "values": {"neel_temperature_K": null, "mean_field_temperature_K": null, "curie_weiss_temperature_K": -53, "model_keeps_the_order": false, "magnon_bandwidth_meV": null, "mean_spins_with_what_they_induce_μB": {"Fe": 5.0}, "chief_couplings": [{"pair": "Fe–Fe", "distance_Å": 5.34, "neighbours": 6, "spins": "67% opposed", "J_meV": -2.29}, {"pair": "Fe–Fe", "distance_Å": 6.84, "neighbours": 6, "spins": "33% opposed", "J_meV": 0.01}, {"pair": "Fe–Fe", "distance_Å": 8.68, "neighbours": 6, "spins": "opposed", "J_meV": 0.0}]}, "structure": {"cell": {"a": 5.342, "c": 12.21}, "sites": [["K", "2b", "1/3", "2/3", 0], ["Fe", "2b", "1/3", "2/3", 0.296], ["H", "2a", 0, 0, 0.2399], ["H", "2b", "1/3", "2/3", 0.5515], ["P", "2a", 0, 0, 0.3537], ["P", "2b", "1/3", "2/3", 0.6657], ["O", "6c", 0.1572, 0.8428, 0.3937], ["O", "6c", 0.4921, 0.5079, 0.6987]], "relaxed_in": "r²SCAN+U (U = 2.5 eV on Fe)", "starting_structure": "a calculated one from the Materials Cloud three-dimensional crystals database, as copied in the data set Massive Atomic Diversity"}, "ground_state": {"method": "r²SCAN+U", "program": "dft", "energy_above_hull_meV_per_atom": 34, "magnetic_order": "antiferromagnetic"}, "notes_on_the_results": {"notes": ["They are fitted to E = −Σ J e·e over pairs of unit vectors, so a positive J favours parallel spins. There are 3 couplings, out to 8.7 Å, which take in those of longer bonds. The fit misses the energies by 0.00 meV per spin, where those energies span 9.2 meV per spin.", "All of one atom's couplings add up to: Fe +4.62 meV. In such a sum each counts as positive where it favours this order. In the model, parallel spins lie 9.1 meV per spin above this order, with the structure held.", "Cooled in UppASD, the model ends in a spiral or canted state, 1.1 meV per spin below this order. That gain is 32.9% of the cooled state's energy. In that state the Fe–Fe pairs at 5.34 Å that are parallel in this order have a mean cosine of −0.50, and the Fe–Fe pairs at 5.34 Å that are opposed in this order have a mean cosine of −0.50.", "In a classical Monte Carlo (UppASD) the cooled state orders at 9.5 K, against 27 K in mean field. Since that state isn't the collinear order that was calculated, neither of its temperatures is given as a value. In two directions or three the order has next to no stiffness against a slow twist, since its couplings are weak there, or cancel. The Monte Carlo's figure then rests on what little holds the order together, and on the shape of the sample that was simulated, so it isn't given as a value. Whether and where the real crystal orders would also depend on quantum fluctuations and on the anisotropy, which is left out."]}, "run_times": {"this_property": ["r²SCAN+U single point, 8 runs (48 atoms, spin-polarised): from 14 s (25 k-points) to 33 s (16 k-points) on 16 vCPUs (AMD EPYC), summing to 2.9 min.", "r²SCAN+U single point, 2 runs (24 atoms, 50 k-points, spin-polarised): 26 to 27 s each on 4 vCPUs (AMD EPYC).", "UppASD, classical Heisenberg Monte Carlo temperature scan with the model's ground state (4 spins and 36 couplings per cell, supercells of some thousands of spins): 2.6 min on 16 vCPUs (AMD EPYC).", "Together these used 91 vCPU-minutes."]}}